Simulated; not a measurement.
{"formula": "CaCeAg2Br8", "space_group": "P2/m", "property": "band gap", "method": {"name": "HSE06, without phonons or spin–orbit coupling, but for the values that name the coupling", "program": "our DFT code", "known_error": "In our three tests on gaps that end in an empty f level, HSE06 without spin–orbit coupling lay 0 to 1.1 eV above the measured optical gap."}, "notes": ["The change that spin–orbit coupling makes to the gap is from HSE06 made self-consistent with it.", "Coordinates of k are in the reciprocal axes of the conventional cell.", "The remaining notes are on the crystal's structure and ground state.", "r²SCAN leaves the 4f electron of trivalent Ce at the Fermi level, which can make an insulator a metal. A partly filled 4f shell has several states in r²SCAN, and a calculation can end in one that is up to 0.1 eV per atom above the lowest."], "caution": "The crystal's structure or ground state is in some doubt; see the notes after the results.", "structure": {"cell": {"a": 6.441, "b": 8.4, "c": 6.803, "beta": 92.86}, "sites": [["Ag", "2i", 0, 0.2418, 0], ["Ca", "1g", 0.5, 0, 0.5], ["Ce", "1h", 0.5, 0.5, 0.5], ["Br", "2m", 0.2431, 0, 0.1546], ["Br", "2n", 0.239, 0.5, 0.1598], ["Br", "4o", 0.2565, 0.2589, 0.6569]], "relaxed_in": "r²SCAN+rVV10", "starting_structure": "a calculated one from the Alexandria database"}, "values": {"band_gap_eV": 1.16, "gap_type": "direct", "valence_top_at": "zone-boundary point k = (0, 0, 0.5)", "conduction_bottom_at": "zone-boundary point k = (0, 0, 0.5)", "least_direct_gap_eV": 1.16, "band_gap_with_spin_orbit_eV": 1.04, "least_direct_gap_with_spin_orbit_eV": 1.04}, "ground_state": {"method": "r²SCAN+rVV10", "program": "our DFT code", "energy_above_hull_meV_per_atom": 37, "band_gap_eV": 0.31, "magnetic_order": "none"}, "repeats": [{"of": "relaxation and ground state", "report": ["VASP relaxed CaCeAg₂Br₈ again in r²SCAN+rVV10, from our DFT code's structure but with its own starting spins, with VASP's own PAW files and energies of the elements. Our DFT code's values are in brackets.", "It has space group P2/m, with a = 6.443 Å (6.441 Å), b = 8.404 Å (8.400 Å), c = 6.808 Å (6.803 Å), β = 92.88° (92.86°), and no atom shifted by more than 0.004 Å within the cell.", "Formation energy: −1.426 eV per atom (−1.421).", "Volume: 30.68 Å³ per atom (30.64).", "Gap in HSE06: 1.14 eV (1.16).", "Gap in r²SCAN+rVV10: 0.30 eV (0.31).", "For the gap, VASP ran HSE06 on a coarse k-mesh. Its gap is corrected by the change in our DFT code's from that mesh to the ground state's, which is −0.02 eV."], "run_times": {"this_calculation": ["The learned potential PET-OMat, finite-difference Hessian to precondition DFT's relaxation (12 atoms): 9 s on 4 vCPUs (Intel Xeon).", "Our DFT code, HSE06 single point with band energies (12 atoms, 8 k-points, bands at 1 k-point): 82 s on 16 vCPUs (Intel Xeon)."]}}, {"of": "HSE06 with spin–orbit coupling", "report": ["VASP repeated HSE06 on the ground state's structure, at the same band edges and without spin–orbit coupling, and found a gap of 1.14 eV. It ran on a coarse k-mesh. Its gap is corrected by the change in our DFT code's from that mesh to a finer one, which is −0.02 eV and is included in that figure. In VASP's own runs at those band edges, the coupling moves the gap by −0.13 eV, to 1.02 eV."], "run_times": {"this_calculation": ["Our DFT code, HSE06 single point with band energies (12 atoms, 8 k-points, bands at 1 k-point): 82 s on 16 vCPUs (Intel Xeon)."]}}], "notes_on_the_results": {"notes": ["The remaining notes are on the crystal's structure and ground state.", "Its Ce comes out tetravalent, with no moment, which is doubtful in a compound without N, O, F or Cl: in our tests Ce was trivalent in all 30 such compounds that had a gap and a measured structure, though most of their formulas ask for that. So the real crystal, if it exists, may have moments on Ce, and then a narrower gap or none, whatever the method's usual error."]}, "run_times": {"this_property": ["Our DFT code, HSE06 single point with band energies (12 atoms, 54 k-points, bands at 6 k-points): 2.9 min on 32 vCPUs (Intel Xeon).", "Our DFT code, HSE06 single point with band energies (12 atoms, 12 k-points, bands at 6 k-points): 1.7 min on 16 vCPUs (Intel Xeon).", "Our DFT code, r²SCAN+SOC single point with band energies (12 atoms, 36 k-points, with a search for the band edges over many further k-points): 28 s on 16 vCPUs (Intel Xeon).", "Our DFT code, HSE06+SOC single point with band energies (12 atoms, 12 k-points, bands at 1 k-point): 15 min on 16 vCPUs (Intel Xeon).", "Our DFT code, r²SCAN single point, 2 runs (12 atoms): 28 s (36 k-points) and 53 s (96 k-points) on 4 vCPUs (Intel Xeon).", "Our DFT code, r²SCAN single point with band energies (12 atoms, 72 k-points, bands at 127 k-points): 10 s on 16 vCPUs (Intel Xeon).", "Our DFT code, r²SCAN single point with band energies (12 atoms, 72 k-points, bands at 20 k-points): 48 s on 4 vCPUs (Intel Xeon).", "Together these used 6.3 vCPU-hours."]}}